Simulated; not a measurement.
{"material": "Y₂Au on InGaP₂(001)", "family": "metallic compounds on III–V and II–VI semiconductors", "design": {"semiconductor": "InGaP2", "face": "(001)", "contact": "Y2Au"}, "name": "Y₂Au on InGaP₂(001)", "semiconductor": "InGaP2", "semiconductor_face": "(001)", "contact": "Y2Au", "contact_structure": "relaxed from COD 2018284", "contact_space_group": "Pnma", "spin": "none, so any magnetic order is left out", "terminating_element": null, "segregated_element": null, "method": "Periodic cells of alternating semiconductor and contact, each with two interfaces and its own orientation of the contact, which takes the strain. The learned potential PET-MAD chose each cell's endings and arrangement. Our DFT code then relaxed all but the semiconductor's middle in r²SCAN (PAW, 480 eV). A barrier joins r²SCAN's Fermi level to the bulk's HSE06 band edges through the electrostatic potential in that middle, with spin–orbit coupling in the valence edge. It and the interface energy are means of the cell's two interfaces. The interface energy is against the bulk semiconductor and the strained contact, whose strain energy is the learned potential's, at the chemical potentials given, which are in the middle of any range that is left free, and against the pure element for any added atoms. That with no reservoir has each cell at the potentials that favour it least, of those that the two crystals allow with the difference between the two mixed elements held as given. A relaxation has settled once its forces are under 0.12 eV/Å and the next step promises under 0.03 eV, or once they are under 0.35 eV/Å and two steps have gained under 0.03 eV.", "check_against_measurements": {"summary": "This method failed its comparison with measurements on such contacts. Against 47 published barriers of cleanly laid contacts on III–V crystals, nearly all pure metals and two on an antimony-covered face, it was 0.30 eV off (root mean square), and 0.19 eV too low on average. The difference between two contacts on one crystal was 0.22 eV off, which is worse than the 0.17 eV of predicting none, though the difference between two semiconductors under one metal did beat that. These compounds, the ordered alloys and interface energies are unchecked. So these values are this method's, and aren't known to be a real contact's.", "properties": {}}, "notes": ["every interface is clean and at 0 K; the search lets the outer 3 to 4 Å of each crystal mix, which for a reactive metal can take up most or all of the contact, as that may be only 11 Å thick", "the search is short and can miss the lowest arrangement, and the barriers have no image lowering or band bending", "the k-mesh is shifted to leave out the zone's centre, so states at a band's very edge aren't sampled; a negative barrier means that the Fermi level lies in the band, and its size is rough", "VASP supplied the band edges' small steps from the k-mesh to the true extrema, and the spin–orbit shift", "the two mixed elements' chemical potentials differ as the energies of formation of InP and GaP do, or as nearly as the contact allows", "InGaP₂ is an ordered crystal, which stands for the alloy with equal parts"], "caution": "Some of these results are doubtful; see the notes after them.", "electron_barrier_eV": 0.25, "hole_barrier_eV": 1.49, "hse06_band_gap_eV": 1.73, "interface_energy_J_per_m2": -1.71, "interface_energy_with_no_reservoir_J_per_m2": -1.19, "values_are": "means over the cells", "cells_without_a_result": 0, "barrier_standard_error_eV": 0.14, "barrier_standard_error_is": "from the 0.14 eV by which such a contact's cells usually scatter", "chemical_potentials_against_the_elements_eV": {"In": -0.35, "Ga": -0.64, "P": -0.35, "Y": -0.55, "Au": -1.1}, "cells": [{"contact_face": "(110)", "contact_strains_percent": [2.8, 0.3], "area_angstrom2": 80.1, "formula": "Au12Ga20In20P47Y29", "electron_barrier_eV": 0.25, "hole_barrier_eV": 1.49, "interface_energy_J_per_m2": -1.71, "rough_electron_barriers_at_the_semiconductors_upper_and_lower_faces_from_the_field_in_its_middle_eV": [0.19, 0.31], "k_mesh": [4, 4, 1], "largest_force_eV_per_angstrom": 0.052, "relaxation_settled": true, "thickest_mixed_layer_angstrom": 6.9, "contact_atoms": 41, "contact_atoms_over_3.6_angstrom_from_the_semiconductors": 10, "structure_from_the_learned_potential": {"lattice_angstrom": [[4.002, 8.004, 0.0], [-8.004, 4.002, 0.0], [-0.636, -2.611, 37.768]], "species": ["P", "Au", "Y", "Au", "P", "P", "P", "Y", "Y", "Y", "Y", "P", "P", "Y", "In", "In", "In", "In", "In", "Y", "Y", "Y", "P", "P", "P", "P", "P", "Ga", "Ga", "Ga", "Ga", "Ga", "P", "P", "P", "P", "P", "In", "In", "In", "In", "In", "P", "P", "P", "P", "P", "Ga", "Ga", "Ga", "Ga", "Ga", "P", "P", "P", "P", "P", "In", "In", "In", "In", "In", "P", "P", "P", "P", "P", "Ga", "Ga", "Ga", "Ga", "Ga", "P", "P", "P", "P", "P", "In", "In", "In", "In", "In", "P", "P", "P", "P", "P", "Ga", "Ga", "Ga", "Ga", "Ga", "Y", "P", "Y", "P", "P", "P", "Y", "P", "Y", "Y", "Y", "Au", "P", "Au", "Y", "Y", "Au", "Au", "Y", "Y", "Y", "Y", "Au", "Au", "Y", "Y", "Y", "Y", "Au", "Au", "Y", "Y", "Y", "Y", "Au", "Au"], "cartesian_positions_angstrom": [[2.044, 7.504, -16.051], [-4.355, 3.355, -15.509], [-1.908, 1.945, -14.867], [-2.587, 9.99, -14.64], [-0.218, 6.808, -14.238], [-5.621, 7.693, -13.82], [-3.135, 4.436, -13.566], [2.707, 6.506, -13.438], [-6.08, 4.848, -13.271], [-0.351, 4.305, -13.026], [-2.822, 7.422, -13.207], [-1.232, 1.227, -12.213], [-2.48, 10.318, -11.851], [-3.662, 2.52, -11.583], [-0.034, 7.189, -11.602], [-4.635, 6.423, -10.881], [0.447, 2.531, -10.631], [1.936, 5.083, -10.39], [-1.898, 5.035, -10.213], [-2.319, 8.412, -9.701], [-6.031, 4.001, -9.249], [2.053, 8.156, -9.439], [-4.039, 1.977, -8.664], [-4.082, 10.154, -8.401], [0.029, 6.016, -8.52], [-3.968, 6.005, -8.381], [-0.064, 1.856, -8.23], [-3.812, 3.95, -7.094], [-4.107, 8.03, -7.032], [0.021, -0.088, -6.802], [0.029, 4.018, -7.112], [-0.094, 7.971, -7.085], [-5.877, 3.988, -5.725], [1.963, 4.01, -5.725], [1.923, 8.009, -5.716], [-1.924, 3.993, -5.732], [-2.05, 8.02, -5.754], [-2.001, 10.005, -4.164], [-6.003, 6.003, -4.164], [2.001, 6.003, -4.164], [-2.001, 2.001, -4.164], [-2.001, 6.003, -4.164], [0.0, 10.005, -2.616], [-4.002, 6.003, -2.616], [-4.002, 10.005, -2.616], [0.0, 2.001, -2.616], [0.0, 6.003, -2.616], [-4.002, 4.002, -1.308], [-4.002, 8.004, -1.308], [0.0, 0.0, -1.308], [0.0, 4.002, -1.308], [0.0, 8.004, -1.308], [-6.003, 4.002, 0.0], [2.001, 4.002, 0.0], [2.001, 8.004, 0.0], [-2.001, 4.002, 0.0], [-2.001, 8.004, 0.0], [-2.001, 10.005, 1.549], [-6.003, 6.003, 1.549], [2.001, 6.003, 1.549], [-2.001, 2.001, 1.549], [-2.001, 6.003, 1.549], [0.0, 10.005, 3.098], [-4.002, 6.003, 3.098], [-4.002, 10.005, 3.098], [0.0, 2.001, 3.098], [0.0, 6.003, 3.098], [-4.002, 4.002, 4.406], [-4.002, 8.004, 4.406], [0.0, 0.0, 4.406], [0.0, 4.002, 4.406], [0.0, 8.004, 4.406], [-6.001, 3.964, 5.732], [2.01, 3.953, 5.744], [2.001, 8.04, 5.72], [-2.006, 4.022, 5.702], [-2.006, 8.005, 5.719], [2.071, 6.01, 7.197], [-2.038, 6.01, 7.24], [-2.033, 2.059, 7.262], [-2.051, 9.978, 7.293], [-6.036, 5.926, 7.299], [0.037, 5.966, 8.808], [-0.038, 1.996, 8.873], [-0.053, 9.936, 8.871], [-3.989, 5.925, 8.93], [-4.026, 9.994, 8.931], [0.802, 7.973, 9.982], [0.698, 3.97, 10.042], [3.292, 8.035, 10.065], [-3.235, 3.8, 10.101], [-4.729, 7.993, 10.098], [-1.898, 6.25, 10.922], [-0.164, 8.156, 12.138], [-1.969, 10.347, 12.188], [-0.035, 4.537, 12.295], [-3.863, 8.25, 12.338], [0.032, 0.368, 12.348], [-1.931, 2.582, 12.547], [-3.921, 4.565, 12.672], [-5.973, 6.46, 12.716], [1.968, 6.312, 13.004], [-1.988, 6.808, 14.221], [0.805, 8.67, 14.446], [-1.721, 9.564, 14.788], [0.305, 3.832, 14.852], [-0.308, 0.713, 15.139], [-4.592, 3.972, 15.352], [-2.094, 2.868, 16.131], [1.494, 6.311, 16.056], [-3.731, 9.515, 16.551], [-0.216, 8.686, 17.099], [-6.046, 6.877, 17.099], [-0.915, 5.153, 17.424], [-3.142, 7.089, 18.137], [-6.622, 3.914, 17.78], [-1.063, 1.505, 18.477], [-3.885, 4.122, 18.865], [2.065, 6.169, 19.253], [-2.232, 9.549, 19.758], [0.594, 8.535, 19.933], [0.172, 3.632, 19.788], [-4.838, 7.135, 20.585], [-1.333, 5.941, 21.181], [-7.45, 4.623, 21.458], [-2.453, 2.586, 21.756], [-4.537, 4.588, 21.739], [-4.141, 9.851, 21.902]]}, "structure_relaxed_in_r2scan": {"lattice_angstrom": [[4.002, 8.004, 0.0], [-8.004, 4.002, 0.0], [-0.74, -2.5, 37.774]], "species": ["P", "Au", "Y", "Au", "P", "P", "P", "Y", "Y", "Y", "Y", "P", "P", "Y", "In", "In", "In", "In", "In", "Y", "Y", "Y", "P", "P", "P", "P", "P", "Ga", "Ga", "Ga", "Ga", "Ga", "P", "P", "P", "P", "P", "In", "In", "In", "In", "In", "P", "P", "P", "P", "P", "Ga", "Ga", "Ga", "Ga", "Ga", "P", "P", "P", "P", "P", "In", "In", "In", "In", "In", "P", "P", "P", "P", "P", "Ga", "Ga", "Ga", "Ga", "Ga", "P", "P", "P", "P", "P", "In", "In", "In", "In", "In", "P", "P", "P", "P", "P", "Ga", "Ga", "Ga", "Ga", "Ga", "Y", "P", "Y", "P", "P", "P", "Y", "P", "Y", "Y", "Y", "Au", "P", "Au", "Y", "Y", "Au", "Au", "Y", "Y", "Y", "Y", "Au", "Au", "Y", "Y", "Y", "Y", "Au", "Au", "Y", "Y", "Y", "Y", "Au", "Au"], "cartesian_positions_angstrom": [[2.156, 7.401, -16.109], [-4.32, 3.358, -15.507], [-1.86, 1.901, -14.861], [-2.545, 9.963, -14.636], [-0.253, 6.828, -14.245], [-5.762, 7.688, -13.626], [-3.14, 4.438, -13.575], [2.667, 6.479, -13.516], [-6.122, 4.791, -13.22], [-0.408, 4.332, -12.949], [-2.989, 7.358, -13.418], [-1.252, 1.158, -12.184], [-2.43, 10.3, -11.818], [-3.605, 2.597, -11.53], [-0.122, 7.204, -11.632], [-4.486, 6.187, -10.888], [0.513, 2.479, -10.643], [2.076, 4.953, -10.648], [-1.793, 4.977, -10.159], [-2.333, 8.402, -9.721], [-6.041, 3.944, -9.209], [2.037, 8.061, -9.503], [-4.017, 1.97, -8.631], [-4.092, 10.127, -8.343], [0.062, 6.063, -8.492], [-3.933, 6.027, -8.343], [-0.115, 1.86, -8.251], [-3.795, 3.958, -7.093], [-4.135, 8.027, -7.013], [0.014, -0.06, -6.801], [0.028, 4.038, -7.134], [-0.124, 7.982, -7.07], [-5.88, 3.996, -5.716], [1.936, 4.009, -5.7], [1.919, 8.01, -5.703], [-1.911, 3.995, -5.717], [-2.077, 8.024, -5.725], [-2.001, 10.005, -4.164], [-6.003, 6.003, -4.164], [2.001, 6.003, -4.164], [-2.001, 2.001, -4.164], [-2.001, 6.003, -4.164], [0.0, 10.005, -2.616], [-4.002, 6.003, -2.616], [-4.002, 10.005, -2.616], [0.0, 2.001, -2.616], [0.0, 6.003, -2.616], [-4.002, 4.002, -1.308], [-4.002, 8.004, -1.308], [0.0, 0.0, -1.308], [0.0, 4.002, -1.308], [0.0, 8.004, -1.308], [-6.003, 4.002, 0.0], [2.001, 4.002, 0.0], [2.001, 8.004, 0.0], [-2.001, 4.002, 0.0], [-2.001, 8.004, 0.0], [-2.001, 10.005, 1.549], [-6.003, 6.003, 1.549], [2.001, 6.003, 1.549], [-2.001, 2.001, 1.549], [-2.001, 6.003, 1.549], [0.0, 10.005, 3.098], [-4.002, 6.003, 3.098], [-4.002, 10.005, 3.098], [0.0, 2.001, 3.098], [0.0, 6.003, 3.098], [-4.002, 4.002, 4.406], [-4.002, 8.004, 4.406], [0.0, 0.0, 4.406], [0.0, 4.002, 4.406], [0.0, 8.004, 4.406], [-6.002, 3.97, 5.72], [2.01, 3.952, 5.74], [2.0, 8.044, 5.717], [-2.003, 4.031, 5.698], [-2.006, 8.022, 5.708], [2.071, 6.009, 7.212], [-2.013, 6.029, 7.249], [-2.009, 2.071, 7.272], [-2.049, 9.986, 7.304], [-6.01, 5.92, 7.32], [0.045, 5.966, 8.813], [-0.019, 2.015, 8.866], [-0.038, 9.952, 8.841], [-3.96, 5.946, 8.907], [-4.031, 10.018, 8.922], [0.794, 7.986, 9.963], [0.73, 3.984, 10.05], [3.304, 8.059, 10.075], [-3.254, 3.817, 10.078], [-4.707, 7.997, 10.072], [-1.884, 6.198, 10.977], [-0.151, 8.087, 12.108], [-1.963, 10.262, 12.14], [-0.004, 4.468, 12.308], [-3.86, 8.201, 12.3], [0.041, 0.31, 12.365], [-1.951, 2.557, 12.514], [-3.999, 4.465, 12.569], [-5.987, 6.427, 12.708], [1.98, 6.276, 13.079], [-1.988, 6.825, 14.242], [0.769, 8.692, 14.415], [-1.739, 9.523, 14.74], [0.268, 3.819, 14.888], [-0.388, 0.731, 15.175], [-4.644, 3.946, 15.272], [-2.146, 2.901, 16.175], [1.549, 6.371, 16.105], [-3.677, 9.548, 16.587], [-0.168, 8.734, 17.078], [-6.01, 6.911, 17.111], [-0.854, 5.183, 17.39], [-3.086, 7.106, 18.22], [-6.556, 3.967, 17.694], [-1.014, 1.491, 18.523], [-3.758, 4.083, 18.68], [2.05, 6.159, 19.226], [-2.22, 9.703, 19.789], [0.584, 8.587, 19.935], [0.178, 3.654, 19.763], [-4.828, 7.042, 20.653], [-1.322, 6.054, 21.168], [-7.563, 4.718, 21.616], [-2.408, 2.632, 21.735], [-4.754, 4.221, 21.319], [-4.208, 9.92, 21.925]]}}], "notes_on_the_results": {"notes": ["in cell 1 the two interfaces together are rich in the semiconductor's anions, as the search could choose among a face's endings and add atoms; a real contact with fewer to draw on could have another barrier", "in its cell the two crystals have mixed, so the interface isn't abrupt: the barrier there is that of the mixed layer found, and not of the contact's own crystal and face, and the interface energy includes the heat of that reaction, as far as this thin cell and short search let it go", "the search could add or remove atoms at the chemical potentials given, as if from a reservoir, and the interface energy includes what that gained; had the two crystals been their only source, with pure elements left over or the alloy's proportions shifted, the same cells would give −1.19 J/m², or less if those elements reacted in turn", "along (001) this ordered alloy is a stack of pure planes, and the search tried only three of each face's four endings, so which parent compound's layer meets the contact, and a surplus of up to a plane, may come from that limit or from only a slight preference"]}, "run_times": ["structure search with the learned potential PET-MAD (128 atoms): 492 s on 16 vCPUs (Intel Xeon).", "r²SCAN relaxation in our DFT code (128 atoms): 211 s on 16 vCPUs (AMD EPYC).", "r²SCAN single point in our DFT code (128 atoms): 777 s on 16 vCPUs (AMD EPYC)."]}